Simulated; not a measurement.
{"formula": "Ru5IrGa6", "space_group": "Immm", "property": "Bader charges", "method": {"name": "r²SCAN, with Bader's analysis of the density", "program": "our DFT code", "known_error": "In our tests on over 100 crystals, our DFT code's and VASP's mean charges of an element differed by 0.01 e in the median, and by about 0.3 e at most, in perchlorates, where our DFT code's match a calculation with all the electrons."}, "notes": ["Sites are numbered by element in the order of the structure's list, and are given only where an element's atoms differ by 0.05 e or more.", "A Bader charge is not an oxidation state: in a salt it's usually smaller, and in an alloy it also counts how the atoms share the space.", "Our own script averages the atoms' charges, and gives any maximum of the density on a bond between two like atoms of a non-metal or metalloid to those atoms.", "Electrons between the atoms, as in an electride, count as an atom's unless the density has a maximum there.", "The values leave out spin–orbit coupling."], "values": {"mean_charges_e": {"Ru": -0.55, "Ir": -1.02, "Ga": 0.63}, "charges_of_unlike_sites_e": {"Ru1": -0.53, "Ru2": -0.52, "Ru3": -0.6}, "mean_basin_volumes_Å3": {"Ru": 16.1, "Ir": 18.4, "Ga": 10.6}}, "structure": {"cell": {"a": 4.245, "b": 6, "c": 12.735}, "sites": [["Ru", "2a", 0, 0, 0], ["Ru", "4i", 0, 0, 0.3353], ["Ru", "4j", 0.5, 0, 0.1674], ["Ir", "2d", 0.5, 0, 0.5], ["Ga", "4h", 0, 0.2539, 0.5], ["Ga", "8l", 0, 0.248, 0.1678]], "relaxed_in": "r²SCAN", "starting_structure": "a calculated one from the Alexandria database"}, "ground_state": {"method": "r²SCAN", "program": "our DFT code", "energy_above_hull_meV_per_atom": 5, "magnetic_order": "none"}, "run_times": {"this_property": ["Our DFT code, r²SCAN single point with Bader charges (12 atoms, 540 k-points): 50 s on 4 vCPUs (AMD EPYC)."]}}